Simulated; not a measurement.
{"formula": "ScZnAlGe2", "space_group": "P3m1", "property": "electric field gradients and quadrupole couplings", "method": {"name": "r²SCAN", "program": "dft", "known_error": "In our tests on 74 crystals, 83 quadrupole couplings of various elements lay typically 10% from the measured ones, and within 25% four times in five, though small ones can be far off."}, "notes": ["The gradients are for atoms at rest. Vzz is the tensor's principal value of largest size. A coupling is the size of eQVzz/h, for the isotope's tabulated quadrupole moment Q (Stone, IAEA, INDC(NDS)-0833, 2021). A site's number counts its element's sites in the structure's order."], "caution": "Some of these results are doubtful; see the notes after them.", "values": {"sites": {"Sc": {"Vzz_1e21_V_per_m2": 0.2, "asymmetry": 0.0, "isotope": "45Sc", "quadrupole_coupling_size_MHz": 1.06, "highest_NQR_line_MHz": 0.227}, "Zn": {"Vzz_1e21_V_per_m2": 1.67, "asymmetry": 0.0, "isotope": "67Zn", "quadrupole_coupling_size_MHz": 4.92, "highest_NQR_line_MHz": 1.48}, "Al": {"Vzz_1e21_V_per_m2": -0.33, "asymmetry": 0.0, "Vzz_axis": "along c (towards a neighbouring Ge)", "isotope": "27Al", "quadrupole_coupling_size_MHz": 1.18, "highest_NQR_line_MHz": 0.354}, "Ge1": {"Vzz_1e21_V_per_m2": 2.51, "asymmetry": 0.0, "isotope": "73Ge", "quadrupole_coupling_size_MHz": 11.9, "highest_NQR_line_MHz": 1.98}, "Ge2": {"Vzz_1e21_V_per_m2": 1.58, "asymmetry": 0.0, "isotope": "73Ge", "quadrupole_coupling_size_MHz": 7.5, "highest_NQR_line_MHz": 1.25}}}, "structure": {"cell": {"a": 4.075, "c": 6.568}, "sites": [["Sc", "1a", 0, 0, 0], ["Zn", "1b", "1/3", "2/3", 0.3484], ["Al", "1c", "2/3", "1/3", 0.618], ["Ge", "1b", "1/3", "2/3", 0.7539], ["Ge", "1c", "2/3", "1/3", 0.2292]], "relaxed_in": "r²SCAN", "starting_structure": "a guess, made by putting other elements into another crystal's structure, and relaxing or resizing it with learned potentials"}, "ground_state": {"method": "r²SCAN", "program": "dft", "energy_above_hull_meV_per_atom": 0, "magnetic_order": "none"}, "notes_on_the_results": {"notes": ["By Löwdin's projections, Al's p orbital along the axis of Vzz holds 0.72 electrons, and the two across it 0.66 each on average. These counts move charge from anions to cations, so they compare only between sites with like neighbours, and to about 0.03 electron. In our tests an imbalance of under 0.2 electron followed the gradient poorly.", "At Sc, Zn, Ge1 and Ge2, a coarser mesh of k-points may change the gradient by up to a quarter, or by 0.04 × 10²¹ V/m² where it is small."]}, "run_times": {"this_property": ["r²SCAN single point with electric field gradients (5 atoms, 5,200 k-points): 14 s on 16 vCPUs (AMD EPYC).", "r²SCAN single point with electric field gradients (5 atoms, 2,304 k-points): 26 s on 4 vCPUs (AMD EPYC).", "r²SCAN single point (5 atoms, 1,125 k-points): 17 s on 4 vCPUs (AMD EPYC).", "Together these used 6.6 vCPU-minutes."]}}